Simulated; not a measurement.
{"what": "The least recoil energy that knocks Cl off a surface, as in sputtering and in the ion step of plasma atomic layer etching", "surface": "Si(100)-(2×1), with one H on each dimer atom, then modified (added HCl: 6 in the cell, or 5.1 per nm²)", "kick": "It's given to the Cl atom, along the outward normal.", "series": "Other records change the material, its ending, the modifier, its coverage, the kicked atoms or the angle.", "method": "Born–Oppenheimer molecular dynamics in plane-wave PAW DFT, with r²SCAN in VASP, a cutoff of 400 eV and no dipole correction. It has a shifted 2×2 mesh, Gaussian smearing of 0.08 eV, whose free energy it follows, and the PAW files Cl, H and Si.", "search": "The kicked atoms are given one common velocity, and the rest start still, at 0 K. Velocity Verlet moves them on VASP's forces, with no thermostat and a time step that keeps each move under about 0.1 Å. As bonds stretch, the electrons are solved again from spin-polarised starts, and a lower state is taken. A trial near the threshold then goes back to about where that state became the lower. The energy that it still gains is added to the outward motion of the kicked atoms and their ligands. A trial ends once the leading atom has turned back, or has come clear, with whatever it carries, by 2.5 Å more than the covalent radii's sum and at least 4 Å, or by 0.8 Å less once it's over the whole slab and pulled by under 0.2 eV/Å. One that does neither in 1.6 ps or 700 steps, or that nears the slab's next image, counts as not leaving. One that is clear counts as leaving if it has energy to spare. That is its kinetic energy along the normal, less the binding that remains and the numerical drift of the total energy, of which a hot molecule, or one with atoms that weren't kicked, is charged only its rise's share. The binding comes from the slab and the fragment calculated apart, each neutral and as it stands. Kicks are tried until one that takes it off and one that doesn't lie within 6%. That assumes that a stronger kick never does less, which can fail where the atom runs into others or can take them with it. Where that seemed likely, a weaker kick was tried too.", "limits": "This is one site and one direction, and counts only the first flight. What leaves is taken to be neutral, and the electrons stay in their lowest state that was found. Their total spin is free to change, which a real flight may be too quick for, and would then cost more. There are no vibrations, which would spread the threshold, and no spin–orbit coupling, which would lower it for a heavy open-shell atom. It isn't the ion energy at which sputtering begins, since an ion passes on only part of its energy, and that has to be turned outwards.", "check_against_measurements": "Three thresholds in r²SCAN were checked against electron-beam damage. A threshold's largest part is the energy to free an atom, which was checked by 24 elements' cohesive energies, without zero-point or spin–orbit terms. In r²SCAN those are a mean of 0.36 eV (6%) off, and the differences between elements 0.51 eV (25%), of which 94% have the right sign. The three thresholds meet the marks that were set beforehand, but those differences miss theirs, of 20%, so a comparison between elemental solids is rough. Its bonds to other elements weren't checked.", "slab": "Cl₆H₃₀Si₅₆, over 118 Å². The slab was cut from the bulk crystal, with 7 atomic layers and an H-capped back. The lowest 2 layers and their H are held. Of the surface before its modification: This is the flat monohydride, whereas a wafer that was last cleaned in HF is rougher and richer in H. The modified layer is the lowest, in r²SCAN+rVV10 in our DFT code, of those that learned potentials proposed after 11,520 trial structures. A plasma leaves a layer that is less ordered, and often thicker. Its lattice is r²SCAN+rVV10's, from our DFT code. Its free atoms were relaxed in r²SCAN in VASP, to a largest force of 0.04 eV/Å.", "threshold_in_r²SCAN": {"eV": 4.49, "between_eV": [4.392, 4.585], "found": "as the middle of those two kicks, to within 2.1%", "the_Cl_leaves_just_above_it_as": "Cl₃Si"}, "the_kicked_atoms": {"about": "In r²SCAN, before the kick. Bonds are judged by distance, up to 1.25 times the covalent radii's sum, but none is counted between a compound's cations, and only one for an H on a non-metal. Bader's charges scatter by about 0.1 e between like atoms, and divide a bond between the host's own atoms unreliably.", "kicked_mass_Da": 35.5, "depth_of_the_Cl_under_the_highest_atom_Å": 0.0, "bonds_to_the_rest_Å": {"Cl–Si": [2.04]}, "Bader_charges_e": {"the_kicked_Cl": -0.73, "mean_of_the_atoms_that_hold_it": {"Si": 1.86}}, "the_slab's_gap_on_these_k_points_eV": 1.92}, "frozen_removal_energy": {"about": "The energy to take the kicked atoms far away with every atom frozen, theirs and the slab's, as single points on the r²SCAN structure. The slab and the free atoms are each neutral, and each the lowest that a few starting spins led to. The other methods start from r²SCAN's electronic states, and only rVV10 has long-range dispersion. Nothing relaxes, so it's more than a desorption energy.", "eV": {"r²SCAN": 4.46, "r²SCAN+rVV10": 4.56, "PBEsol": 4.71, "RPBE": 4.15, "HSE06": 4.44}, "the_methods": "agree that it costs energy", "spread_eV": 0.56, "spread_%_of_r²SCAN's": 12.6, "moments_in_r²SCAN_μB": {"free Cl": 1, "the slab that is left": 1.0}}, "trials_in_r²SCAN": [{"kick_eV": 3.733, "outcome": "the Cl turned back", "after_fs": 139, "steps_calculated": 64, "highest_rise_Å": 2.13, "drift_of_the_total_energy_%_of_the_kick": 1.0}, {"kick_eV": 4.392, "outcome": "the Cl turned back", "after_fs": 164, "steps_calculated": 78, "highest_rise_Å": 2.41, "gained_by_changes_of_spin_state_eV": 0.03, "drift_of_the_total_energy_%_of_the_kick": 0.8}, {"kick_eV": 4.585, "outcome": "Cl₃Si leaves", "after_fs": 718, "steps_calculated": 332, "highest_rise_Å": 4.12, "kinetic_energy_along_the_normal_eV": 0.07, "binding_that_remains_eV": 0.04, "spare_eV": 0.01, "gained_by_changes_of_spin_state_eV": 0.04, "drift_of_the_total_energy_%_of_the_kick": 2.5}, {"kick_eV": 4.787, "outcome": "Cl₃Si leaves", "after_fs": 343, "steps_calculated": 166, "highest_rise_Å": 3.75, "kinetic_energy_along_the_normal_eV": 0.25, "binding_that_remains_eV": 0.05, "spare_eV": 0.19, "gained_by_changes_of_spin_state_eV": 0.01, "drift_of_the_total_energy_%_of_the_kick": 1.5}, {"kick_eV": 5.218, "outcome": "Cl₃Si leaves", "after_fs": 261, "steps_calculated": 125, "highest_rise_Å": 3.45, "kinetic_energy_along_the_normal_eV": 0.5, "binding_that_remains_eV": 0.04, "spare_eV": 0.44, "gained_by_changes_of_spin_state_eV": 0.03, "drift_of_the_total_energy_%_of_the_kick": 1.4}, {"kick_eV": 6.199, "outcome": "Cl₃Si leaves", "after_fs": 216, "steps_calculated": 110, "highest_rise_Å": 3.45, "kinetic_energy_along_the_normal_eV": 0.7, "binding_that_remains_eV": 0.04, "spare_eV": 0.63, "gained_by_changes_of_spin_state_eV": 0.03, "drift_of_the_total_energy_%_of_the_kick": 1.5}, {"kick_eV": 6.54, "outcome": "Cl₃Si leaves", "after_fs": 217, "steps_calculated": 115, "highest_rise_Å": 3.54, "drift_of_the_total_energy_%_of_the_kick": 1.3}], "the_slowest_flight_that_left": {"about": "In r²SCAN, after the kick of 4.585 eV. The rise, the kinetic energy and the pull are along the normal, for the centre of mass of the kicked atoms with any ligands that hung on them, less any that have broken away. Their moment is that within the PAW spheres, which hold only part of it.", "columns": ["fs", "rise_Å", "kinetic_energy_eV", "the_cell's_potential_energy_eV", "pull_back_eV_per_Å", "moment_μB"], "rows": [[10.37, 0.51, 4.02, 0.51, 1.92, 0.0], [22.62, 1.03, 2.83, 1.34, 2.45, 0.0], [38.02, 1.56, 1.5, 2.08, 2.63, 0.0], [60.02, 2.01, 0.28, 2.63, 2.66, 0.0], [123.82, 2.5, 0.05, 3.38, 1.55, 0.06], [233.82, 3.02, 0.2, 3.29, -0.05, 0.08], [297.62, 3.52, 0.34, 3.37, 1.56, 0.11], [471.42, 4.0, 0.01, 3.82, -0.19, 0.1]], "hardest_pull_eV_per_Å": 2.72, "at_a_rise_of_Å": 1.91, "as_Cl₃Si_comes_clear": {"angle_from_the_normal_deg": 54, "kinetic_energy_of_its_sideways_motion_eV": 0.13, "kinetic_energy_of_its_rotation_and_vibration_eV": 0.91, "kinetic_energy_of_the_slab_eV": 0.26, "largest_move_of_an_atom_of_the_slab_Å": 1.43}}, "least_energy_of_a_particle_that_could_give_the_kick": {"about": "By the kinematics of one elastic head-on collision, from the r²SCAN threshold. They hold only for one direct hit from behind the atom, as by an electron that has crossed a thin foil, and aren't thresholds for a plasma's ions.", "an_ion_eV": {"He": 12.3, "Ne": 4.85, "Ar": 4.5, "Kr": 5.37, "Xe": 6.7}, "an_electron_keV": 68.0}, "tests_of_the_method": {"The frozen removal energy in r²SCAN on a Γ-centred 3×3 mesh": {"eV": 4.46, "difference_eV": 0.0, "difference_%": 0.0}}, "structure": {"about": "In Å, with atoms counted from 0.", "cell": [[10.872, 0.0, 0.0], [0.0, 10.872, 0.0], [0.0, 0.0, 26.3]], "symbols": ["Si", "Si", "Si", "Si", "Si", "Si", "Si", "Si", "Si", "Si", "Si", "Si", "Si", "Si", "Si", "Si", "H", "H", "H", "H", "H", "H", "H", "H", "H", "H", "H", "H", "H", "H", "H", "H", "Si", "Si", "Si", "Si", "Si", "Si", "Si", "Si", "Si", "Si", "Si", "Si", "Si", "Si", "Si", "Si", "Si", "Si", "Si", "Si", "Si", "Si", "Si", "Si", "Si", "Si", "Si", "Si", "Si", "Si", "Si", "Si", "Si", "Si", "H", "H", "H", "H", "Cl", "Cl", "H", "H", "Cl", "H", "Si", "Si", "Si", "Si", "H", "Si", "Si", "H", "Cl", "Cl", "H", "H", "H", "H", "Cl", "H"], "positions": [[5.436, 5.436, 2.928], [8.154, 8.154, 2.928], [5.436, 0.0, 2.928], [8.154, 2.718, 2.928], [0.0, 5.436, 2.928], [2.718, 8.154, 2.928], [0.0, 0.0, 2.928], [2.718, 2.718, 2.928], [9.513, 6.795, 4.287], [1.359, 9.513, 4.287], [9.513, 1.359, 4.287], [1.359, 4.077, 4.287], [4.077, 6.795, 4.287], [6.795, 9.513, 4.287], [4.077, 1.359, 4.287], [6.795, 4.077, 4.287], [4.63, 4.63, 2.006], [6.242, 6.242, 2.006], [7.348, 7.348, 2.006], [8.959, 8.959, 2.006], [4.632, 10.068, 2.0], [6.239, 0.804, 2.0], [7.35, 1.914, 2.0], [8.957, 3.522, 2.0], [0.804, 6.239, 2.0], [10.068, 4.632, 2.0], [3.522, 8.957, 2.0], [1.914, 7.35, 2.0], [0.806, 0.806, 2.006], [10.066, 10.066, 2.006], [1.912, 1.912, 2.006], [3.524, 3.524, 2.006], [8.147, 5.436, 5.639], [0.004, 8.155, 5.648], [8.148, 0.006, 5.674], [10.892, 2.697, 5.61], [1.347, 6.791, 7.023], [4.079, 9.519, 7.0], [1.361, 1.37, 7.009], [4.103, 4.07, 7.045], [-0.039, 5.395, 8.329], [2.747, 8.139, 8.359], [4.111, 6.78, 9.738], [6.796, 9.461, 9.709], [4.04, 1.317, 9.746], [7.324, 4.58, 9.612], [2.462, 5.674, 10.996], [5.588, 8.004, 11.076], [13.586, 0.005, 5.648], [5.436, 2.716, 5.654], [13.596, -5.443, 5.671], [16.285, -2.694, 5.61], [6.789, 1.384, 7.05], [9.537, 4.036, 6.935], [6.751, -4.045, 6.946], [9.516, -1.373, 7.024], [5.431, -0.01, 8.387], [8.196, 2.753, 8.378], [5.494, -5.422, 8.374], [8.133, -2.765, 8.341], [12.187, 4.073, 9.723], [9.032, -4.577, 9.553], [12.242, -1.37, 9.675], [8.018, 0.091, 11.019], [10.658, 2.931, 11.081], [6.765, -6.563, 11.88], [6.97, 1.028, 11.512], [1.446, 6.736, 11.26], [6.597, 7.06, 11.622], [9.398, -4.208, 10.951], [7.319, -1.621, 14.097], [4.004, 6.197, 14.272], [5.358, -6.123, 12.012], [6.867, -7.954, 12.367], [0.903, 5.101, 14.064], [7.619, -5.697, 12.724], [0.006, 0.008, 8.367], [2.717, 2.714, 8.395], [2.628, 0.003, 11.089], [2.759, 4.975, 13.207], [4.896, 2.201, 10.593], [9.53, 1.367, 9.749], [8.804, -0.629, 13.102], [3.4, -0.771, 12.09], [9.262, 1.041, 14.19], [3.385, 3.043, 13.446], [4.92, 8.667, 12.214], [9.637, 3.936, 11.493], [1.7, 0.882, 11.833], [11.262, 2.392, 12.317], [10.442, -1.844, 13.114], [11.312, -2.244, 10.439]], "held_atoms": [0, 1, 2, 3, 4, 5, 6, 7, 8, 9, 10, 11, 12, 13, 14, 15, 16, 17, 18, 19, 20, 21, 22, 23, 24, 25, 26, 27, 28, 29, 30, 31], "kicked_atoms": [71], "direction_of_the_kick": [0, 0, 1], "moves_of_over_0.2_Å_by_the_end_of_the_trial_at_4.585_eV": {"Si 46": [0.3, -0.21, 0.11], "H 67": [0.71, -0.65, 1.05], "Cl 71": [-4.97, -4.55, 4.08], "H 72": [0.08, -0.2, 0.13], "H 73": [0.34, 0.01, -0.07], "Cl 74": [-0.97, -1.11, 1.77], "Si 78": [0.12, 0.16, -0.06], "Si 79": [-2.42, -1.99, 4.35], "H 80": [0.09, 0.15, -0.15], "H 83": [0.11, 0.21, -0.02], "Cl 84": [-0.19, -0.08, 0.29], "Cl 85": [-1.55, -1.13, 3.2], "H 88": [0.11, 0.18, -0.1], "H 91": [0.21, 0.05, 0.15]}}, "run_times": ["r²SCAN relaxation in VASP (92 atoms): 372 s on 32 vCPUs (AMD EPYC).", "single point in VASP (r²SCAN), 9 runs (88 to 92 atoms): 101 to 400 s each on 32 vCPUs (AMD EPYC, Intel Xeon).", "single points of a free atom or molecule in VASP, in several spin states (r²SCAN), 6 runs (1 to 4 atoms): 31 to 61 s each on 16 vCPUs (AMD EPYC, Intel Xeon).", "a leg of a r²SCAN trajectory in VASP, 26 runs (92 atoms): 743 to 4,892 s each on 32 vCPUs (AMD EPYC, Intel Xeon).", "single points in VASP (r²SCAN, r²SCAN+rVV10, PBEsol, RPBE), 2 runs (91 to 92 atoms): 285 to 316 s each on 32 vCPUs (AMD EPYC).", "single points of a free atom or molecule in VASP, in several spin states (r²SCAN, r²SCAN+rVV10, PBEsol, RPBE) (1 atoms): 41 s on 16 vCPUs (AMD EPYC).", "r²SCAN single point in VASP, with Bader's charges by critic2 (92 atoms): 86 s on 32 vCPUs (AMD EPYC).", "single points in VASP (r²SCAN, HSE06), 2 runs (91 to 92 atoms): 729 to 1,313 s each on 32 vCPUs (AMD EPYC, Intel Xeon).", "single points of a free atom or molecule in VASP, in several spin states (r²SCAN, HSE06) (1 atoms): 42 s on 16 vCPUs (Intel Xeon)."]}